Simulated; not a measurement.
{"formula": "SrZn2Sn2", "space_group": "P4/nmm", "property": "orbital make-up of the electronic states", "method": {"name": "r²SCAN, with Löwdin's projections of the states", "program": "our DFT code", "known_error": "In our tests on 61 crystals, our DFT code and VASP agreed within 0.05 eV on a centre and 1 point on a share nine times in ten, but another choice of orbitals often changes a share by 10 to 60% of itself, and typically moves a centre by 0.1 eV, or by 0.3 for an early metal's d and 0.7 for a metal's p."}, "notes": ["Our DFT code projects the states on free atoms' orbitals, made orthogonal by Löwdin's method, and our own script averages over energy, so counts and shares are approximate.", "A shell's centre is the mean energy of the middle 80% of its filled states, over all its element's atoms, and its marks are the means around their 10% and 90% points. Its count includes its share of the bonds, so a formally empty shell has one too.", "In our tests against measurement (in arXiv:1505.05245 and arXiv:2007.11150), r²SCAN put the d states of Zn and Cd 1.6 to 3.2 eV too high.", "Energies are from the Fermi level, and states are counted down to −17 eV. A shell may have gaps between its marks, so its centre is a mean and needn't be a level. Weight in a distant band can pull a mark far out, and the centre too.", "Densities of states are of both spins, and are converged to about 5%, except beside narrow peaks and in dips. Those at the Fermi level are averaged over about 0.1 eV, so beside a steep edge they take in its tail.", "The rest of the states lies in shells that aren't named, such as most elements' outer s, or in no orbital, as between the atoms. Most metals' empty p shells aren't projected on, so their neighbours' counts and shares take in part of that weight.", "The empty d shell of Sr is projected on for the shares, and not for the counts.", "The d shell of Sr is wide enough to take in part of the neighbours' states, so its weight at the Fermi level can be too high.", "These states are calculated without spin–orbit coupling, which would split Sn 5p."], "values": {"filled_shells": {"Zn 3d": {"electrons_per_atom": 10.0, "centre_eV": -7.87, "lower_mark_eV": -8.2, "upper_mark_eV": -7.6}, "Sn 5s": {"electrons_per_atom": 1.7, "centre_eV": -7.64, "lower_mark_eV": -9.9, "upper_mark_eV": -3.1}, "Sn 5p": {"electrons_per_atom": 3.7, "centre_eV": -2.86, "lower_mark_eV": -6.5, "upper_mark_eV": -0.8}}, "states_at_the_fermi_level_per_eV_per_atom": 0.21, "mean_states_per_eV_per_atom_in_ranges_from_the_fermi_level": {"−1.5 to 0 eV": 0.31, "−0.3 to 0 eV": 0.15, "0 to 0.3 eV": 0.25, "0 to 1.5 eV": 0.34}, "shares_at_the_fermi_level_percent": {"Sn 5p": 59, "Sr 4d": 13, "Sn 5s": 7, "Zn 3d": 1, "the rest": 20}, "states_at_the_fermi_level_per_eV_per_atom_of_its_element": {"Sr 4d": 0.14, "Zn 3d": 0.007, "Sn 5s": 0.038, "Sn 5p": 0.31}}, "structure": {"origin_choice": 2, "cell": {"a": 4.645, "c": 11.29}, "sites": [["Sr", "2c", 0.25, 0.25, 0.2433], ["Zn", "2a", 0.75, 0.25, 0], ["Zn", "2c", 0.25, 0.25, 0.637], ["Sn", "2b", 0.75, 0.25, 0.5], ["Sn", "2c", 0.25, 0.25, 0.8687]], "relaxed_in": "r²SCAN", "starting_structure": "a calculated one from the Alexandria database"}, "ground_state": {"method": "r²SCAN", "program": "our DFT code", "energy_above_hull_meV_per_atom": 0, "magnetic_order": "none"}, "notes_on_the_results": {"notes": ["Within 1.5 eV of the Fermi level the density of states, per eV and atom and averaged over about 0.1 eV, is highest (0.62) at +1.30 eV. Within 1.5 eV of the Fermi level it is lowest (0.13) at +0.50 eV."]}, "run_times": {"this_property": ["Our DFT code, r²SCAN single point with density of states, 2 runs (10 atoms, 256 k-points, 1,176-point k-mesh for the density of states): 21 to 22 s each on 16 vCPUs (AMD EPYC).", "Of these, the runs added for the analysis of the shells (methods run: r²SCAN) used 5.6 vCPU-minutes.", "Of these, the runs added for the analysis of the Fermi level (methods run: r²SCAN) used 5.9 vCPU-minutes.", "A calculation may also rest on runs that weren't added for it."]}}